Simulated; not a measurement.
{"formula": "TlZnRuCl6", "space_group": "P312", "property": "effective masses", "method": {"name": "r²SCAN+rVV10 without spin–orbit coupling or phonons, as the bare bands' conductivity masses, averaged over each edge's carriers at 300 K", "program": "The DFT code and BoltzTraP2 26.3.1"}, "notes": ["A carrier's mass is the harmonic mean over directions.", "The distance to the next band is the least at one k-point, among the states within 0.1 eV of the edge.", "The masses are averaged over magnetic domains.", "Spin–orbit coupling on its heavy atoms can change the masses markedly.", "The moments are held in their order, which a real crystal may have lost at 300 K. Another order, even of nearly the same energy, can halve or double a heavy mass.", "Values are capped at 50 mₑ. A heavier mass is only rough, and the interpolation's noise can make it far too light.", "The remaining notes are on the crystal's structure and ground state.", "Without a U, the gap in r²SCAN+rVV10 of a compound with moments on an open d shell can be several times too narrow.", "The magnetic orders were compared without spin–orbit coupling, which is strong on Ru, and can change which is lowest.", "r²SCAN+rVV10 can choose the wrong magnetic order, or give one to a crystal that really has none."], "caution": "Some of these results are doubtful; see the notes after them.", "values": {"electron_mass_mₑ": 11, "electron_masses_by_direction_mₑ": {"in the ab plane": 7.5, "along c": "over 50"}, "electron_density_of_states_mass_mₑ": 6.4, "effective_density_of_conduction_states_at_300_K_per_cm3": 4.1e+20, "distance_to_the_next_conduction_band_of_its_spin_eV": 1.21, "hole_mass_mₑ": 9.4, "hole_masses_by_direction_mₑ": {"in the ab plane": 6.4, "along c": "over 50"}, "hole_density_of_states_mass_mₑ": 7.8, "effective_density_of_valence_states_at_300_K_per_cm3": 5.5e+20, "distance_to_the_next_valence_band_of_its_spin_eV": 0.03}, "structure": {"cell": {"a": 6.238, "c": 6.991}, "sites": [["Tl", "1a", 0, 0, 0], ["Zn", "1d", "1/3", "2/3", 0.5], ["Ru", "1f", "2/3", "1/3", 0.5], ["Cl", "6l", 0.3733, 0.0105, 0.3044]], "relaxed_in": "r²SCAN+rVV10", "starting_structure": "a calculated one from the Alexandria database"}, "ground_state": {"method": "r²SCAN+rVV10", "program": "dft", "energy_above_hull_meV_per_atom": 52, "magnetic_order": "antiferromagnetic", "kind_of_order_is_decided_in_this_method": false}, "notes_on_the_results": {"notes": ["Electrons: 7.46 mₑ in the ab plane and 210 along c, with a harmonic mean of 11.0. Their density-of-states mass, with all bands and valleys, is 6.41 mₑ. At the edge's own wavevector, the next band of its spin lies 1.48 eV higher. Among the states within 0.1 eV of the edge, that vertical distance falls to about 1.21 eV.", "Holes: 6.43 mₑ in the ab plane and 110 along c, with a harmonic mean of 9.36. Their density-of-states mass, with all bands and valleys, is 7.81 mₑ. At the edge's own wavevector, the next band of its spin lies 0.22 eV lower. Among the states within 0.1 eV of the edge, that vertical distance falls to about 0.03 eV.", "The gap of these bands, 0.52 eV, is well under HSE06's, 1.89, so their edges may be other states than the real ones, or have other shapes.", "The magnetic cell is twice as large as the crystal's primitive cell. That folds the bands, so the next band can be the same one, brought from another wavevector.", "The remaining notes are on the crystal's structure and ground state.", "The magnetic order is undecided, since the lowest states are too close to rank with confidence.", "A distortion to a lower symmetry strains the crystal by up to 0.8% and shifts atoms by up to 0.03 Å, which is averaged out in the structure that is given."], "on_the_method": {"known_error": "We have no test on magnets or on bands as narrow as its electrons' and holes', whose masses depend strongly on the functional, and whose real carriers often hop as small polarons."}}, "run_times": {"this_property": ["r²SCAN+rVV10 single point with band energies, 5 runs (18 atoms, 96 k-points, spin-polarised): from 61 s (bands at 39 k-points) to 4.7 min (bands at 320 k-points) on 16 vCPUs (Intel Xeon), summing to 14 min.", "BoltzTraP2, band interpolation and Boltzmann transport (18 atoms, 10 bands, 321 irreducible k-points): 5 s on 4 vCPUs (AMD EPYC).", "Together these used 3.7 vCPU-hours."]}}